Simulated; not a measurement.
{"formula": "Ta2Co3Ni2", "space_group": "C2/m", "property": "orbital make-up of the electronic states", "method": {"name": "r²SCAN, with Löwdin's projections of the states", "program": "our DFT code", "known_error": "In our tests on 61 crystals, our DFT code and VASP agreed within 0.05 eV on a centre and 1 point on a share nine times in ten, but another choice of orbitals often changes a share by 10 to 60% of itself, and typically moves a centre by 0.1 eV, or by 0.3 for an early metal's d and 0.7 for a metal's p."}, "notes": ["Our DFT code projects the states on free atoms' orbitals, made orthogonal by Löwdin's method, and our own script averages over energy, so counts and shares are approximate.", "A shell's centre is the mean energy of the middle 80% of its filled states, over all its element's atoms, and its marks are the means around their 10% and 90% points. Its count includes its share of the bonds, so a formally empty shell has one too.", "Energies are from the Fermi level, and states are counted down to −12 eV, or −17 for Ta 5d. A shell may have gaps between its marks, so its centre is a mean and needn't be a level. Weight in a distant band can pull a mark far out, and the centre too.", "Densities of states are of both spins, and are converged to about 5%, except beside narrow peaks and in dips. Those at the Fermi level are averaged over about 0.1 eV, so beside a steep edge they take in its tail.", "The rest of the states lies in shells that aren't named, such as most elements' outer s, or in no orbital, as between the atoms. Most metals' empty p shells aren't projected on, so their neighbours' counts and shares take in part of that weight.", "These states are calculated without spin–orbit coupling, which would split Ta 5d.", "The remaining notes are on the crystal's structure and ground state.", "r²SCAN puts the magnetic metals Cr, Fe and Co too low in energy beside many of their compounds, so one that has been made can seem unstable, most of all where that element is among its competing phases.", "r²SCAN can give a metal moments that are too large, or that the real one lacks, and can choose the wrong order."], "structure": {"cell": {"a": 8.221, "b": 3.582, "c": 6.001, "beta": 99.15}, "sites": [["Ta", "4i", 0.4155, 0, 0.2708], ["Co", "2a", 0, 0, 0], ["Co", "4i", 0.2959, 0, 0.8574], ["Ni", "4i", 0.1422, 0, 0.4318]], "relaxed_in": "r²SCAN", "starting_structure": "a calculated one from the Alexandria database"}, "values": {"filled_shells": {"Ta 5d": {"electrons_per_atom": 4.2, "centre_eV": -3.12, "lower_mark_eV": -5.1, "upper_mark_eV": -0.9}, "Co 3d": {"electrons_per_atom": 7.8, "centre_eV": -2.36, "lower_mark_eV": -4.3, "upper_mark_eV": -0.7}, "Ni 3d": {"electrons_per_atom": 8.8, "centre_eV": -2.2, "lower_mark_eV": -3.9, "upper_mark_eV": -1.0}}, "states_at_the_fermi_level_per_eV_per_atom": 0.62, "mean_states_per_eV_per_atom_in_ranges_from_the_fermi_level": {"−1.5 to 0 eV": 1.33, "−0.3 to 0 eV": 0.63, "0 to 0.3 eV": 0.62, "0 to 1.5 eV": 0.71}, "shares_at_the_fermi_level_percent": {"Co 3d": 48, "Ta 5d": 20, "Ni 3d": 19, "the rest": 13}, "states_at_the_fermi_level_per_eV_per_atom_of_its_element": {"Ta 5d": 0.43, "Co 3d": 0.69, "Ni 3d": 0.41}}, "ground_state": {"method": "r²SCAN", "program": "our DFT code", "energy_above_hull_meV_per_atom": 75, "magnetic_order": "ferromagnetic"}, "notes_on_the_results": {"notes": ["Within 1.5 eV of the Fermi level the density of states, per eV and atom and averaged over about 0.1 eV, is highest (2.18) at −1.30 eV. Within 1.5 eV of the Fermi level it is lowest (0.59) at +0.10 eV."]}, "run_times": {"this_property": ["Our DFT code, r²SCAN single point with density of states (7 atoms, 726 k-points, 4,400-point k-mesh for the density of states, spin-polarised): 2.4 min on 16 vCPUs (Intel Xeon)."]}}